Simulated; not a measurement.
{"formula": "ZrAg", "space_group": "P4/nmm", "property": "relaxed structure and ground state", "method": {"name": "HSEsol", "program": "dft", "in_general": "The crystal is relaxed with density functional theory in a plane-wave PAW code, using HSEsol, a hybrid of PBEsol with a quarter of exact exchange at short range, with spin. DFT starts from a learned potential's guess (PET-MAD or PET-OMat) where that lies near the starting structure, and from the starting structure too where the guess goes far. A few collinear magnetic orders are tried wherever a moment survives, and the relaxation keeps the starting symmetry unless such an order lowers it. All this is at 0 K, for perfectly ordered crystals, without zero-point energy, spin–orbit coupling, a Hubbard U or long-range dispersion forces. Here r²SCAN relaxes each crystal first and searches its magnetic orders. HSEsol then relaxes it again on a coarser k-mesh, and its energy is corrected to the usual mesh by the change that r²SCAN shows between the two. In HSE06, where we tested it, that leaves an error of about 2 meV per atom in an insulator, and up to 20 in a metal. Where both functionals give a crystal no moments and a gap of over 0.15 eV, and r²SCAN shows that the coarser mesh displaces its structure, that is corrected in the same way.", "caveats": ["HSEsol keeps HSE06's screening length, which HSE06's authors chose partly by its agreement with 13 solids' measured band gaps."]}, "notes": ["HSEsol began from r²SCAN's result, and ran on a coarser k-mesh. Its energy is corrected to the usual mesh by the change that r²SCAN shows between the two, which in a metal leaves it uncertain by 5 to 20 meV per atom."], "structure": {"origin_choice": 2, "cell": {"a": 3.45, "c": 6.544}, "sites": [["Zr", "2c", 0.25, 0.25, 0.1436], ["Ag", "2c", 0.25, 0.25, 0.6127]], "relaxed_in": "HSEsol", "starting_structure": "a measured one from the Crystallography Open Database", "before_relaxation": {"space_group": "P4/nmm", "origin_choice": 2, "cell": {"a": 3.468, "c": 6.603}, "sites": [["Zr", "2c", 0.25, 0.25, 0.145], ["Ag", "2c", 0.25, 0.25, 0.605]]}}, "values": {"volume_Å3_per_atom": 19.47, "density_g_per_cm3": 8.49, "formation_energy_eV_per_atom": -0.14, "band_gap_eV": 0.0, "magnetic_order": "none"}, "measured": ["Measured at an unlisted temperature: a = 3.468 Å and c = 6.603 Å (Acta Chemica Scandinavica, 1952; COD 1509569). The relaxed volume is 1.9% smaller. In the measured cell, the relaxed fractional coordinates put every atom within 0.06 Å of its measured place."], "notes_on_the_results": {"notes": ["Relaxed ZrAg: space group P4/nmm, 4 atoms in the primitive cell, 19.47 Å³ per atom, 8.49 g/cm³", "Neighbours: Zr has 6 Ag (4 at 2.91, 1 at 3.07 and 1 at 3.47 Å) and 8 Zr (4 at 3.08 and 4 at 3.45 Å). Ag has 4 Ag at 2.85 Å and 6 Zr (4 at 2.91, 1 at 3.07 and 1 at 3.47 Å) [4 more Ag at 3.45 Å].", "Formation energy: −0.140 eV per atom, from ω-Zr (space group P6/mmm; HSEsol puts this form 12 meV per atom lower than hcp Zr) and fcc Ag (space group Fm-3m).", "Magnetism: no moments. No lower state with moments came from a search in r²SCAN.", "r²SCAN had relaxed the crystal to 20.00 Å³ per atom.", "Band gap (HSEsol): none, so it is a metal."]}, "run_times": {"this_calculation": ["r²SCAN single point, 6 runs (4 atoms): from 4 s (128 k-points, spin-polarised) to 18 s (2,700 k-points) on 4 vCPUs (AMD EPYC), summing to 48 s.", "r²SCAN relaxation (4 atoms, 486 k-points, 6 steps): 10 s on 4 vCPUs (AMD EPYC).", "r²SCAN relaxation (4 atoms, 2,700 k-points, 5 steps): 14 s on 16 vCPUs (AMD EPYC).", "HSEsol relaxation (4 atoms, 405 k-points, 5 steps): 2.7 min on 16 vCPUs (AMD EPYC).", "Together these used 51 vCPU-minutes."]}}